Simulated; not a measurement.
{"formula": "CsRb2V3F12", "space_group": "P-1", "property": "Bader charges", "method": {"name": "r²SCAN+U (U = 1 eV on V), with Bader's analysis of the density", "program": "our DFT code", "known_error": "In our tests on over 100 crystals, our DFT code's and VASP's mean charges of an element differed by 0.01 e in the median, and by about 0.3 e at most, in perchlorates, where our DFT code's match a calculation with all the electrons."}, "notes": ["A Bader charge is not an oxidation state: in a salt it's usually smaller, and in an alloy it also counts how the atoms share the space.", "Our own script averages the atoms' charges, and gives any maximum of the density on a bond between two like atoms of a non-metal or metalloid to those atoms.", "The remaining notes are on the crystal's structure and ground state.", "The crystal's structure is within 0.1 Å of space group C2/m.", "In our tests on five chlorides and bromides, the gap in r²SCAN with a U was up to 1.5 eV too narrow. We have tested no fluoride, whose gap may be several eV too narrow.", "r²SCAN+U can choose the wrong magnetic order, or give one to a crystal that really has none.", "With a U, an order of the d orbitals can distort a crystal far more than it really does."], "caution": "The crystal's structure or ground state is in some doubt; see the notes after the results.", "values": {"mean_charges_e": {"Cs": 0.93, "Rb": 0.94, "V": 2.12, "F": -0.76}, "mean_basin_volumes_Å3": {"Cs": 31.3, "Rb": 28.7, "V": 7.9, "F": 15.4}}, "structure": {"cell": {"a": 7.417, "b": 7.492, "c": 7.499, "alpha": 60.11, "beta": 63.69, "gamma": 63.88}, "sites": [["Cs", "1a", 0, 0, 0], ["Rb", "2i", 0.1279, 0.6564, 0.6512], ["V", "1d", 0.5, 0, 0], ["V", "1e", 0.5, 0.5, 0], ["V", "1f", 0.5, 0, 0.5], ["F", "2i", 0.2109, 0.0588, 0.5475], ["F", "2i", 0.2116, 0.5473, 0.0566], ["F", "2i", 0.2211, 0.1212, 0.1281], ["F", "2i", 0.432, 0.1035, 0.7338], ["F", "2i", 0.432, 0.7235, 0.1023], ["F", "2i", 0.4942, 0.2929, 0.3028]], "relaxed_in": "r²SCAN+U (U = 1 eV on V)", "starting_structure": "a calculated one from the Alexandria database"}, "ground_state": {"method": "r²SCAN+U", "program": "our DFT code", "energy_above_hull_meV_per_atom": 26, "magnetic_order": "ferromagnetic", "kind_of_order_is_decided_in_this_method": false}, "notes_on_the_results": {"notes": ["The basins leave out 4% of the cell, where the density is under 0.001 electrons per bohr³.", "The remaining notes are on the crystal's structure and ground state.", "The crystal's relaxation moved far from the starting structure.", "The crystal's relaxation began in space group R-3m with 18 atoms in the primitive cell, and didn't keep that symmetry.", "The magnetic order is undecided, since an order that lay near or below parallel spins in rougher runs has no final run on this structure."]}, "run_times": {"this_property": ["Our DFT code, r²SCAN+U single point with Bader charges (18 atoms, 128 k-points, spin-polarised): 75 s on 16 vCPUs (Intel Xeon)."]}}